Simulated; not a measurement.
{"formula": "Sc3MgCo", "space_group": "P2_1/m", "property": "magnetocrystalline anisotropy and orbital moments", "method": {"name": "r²SCAN with spin–orbit coupling, in the projected form, by second variation, summed by tetrahedra", "program": "dft", "known_error": "On 20 ferromagnetic metals in our tests, given their measured structures and orders, it had the measured easy direction for 16 and the anisotropy constant within a factor of two for 10, but another order can reverse its sign. r²SCAN has no unique form for spins that can tilt. On 60 random magnets with small cells, in the DFT code but with smearing, older PAW data and coarser k-meshes, the spin–orbit part in its multicollinear form, which we trust less, differed from the projected form's by a median of 21%, and had the other sign for 6. In the projected form, second variation came within 10% of self-consistent runs for 56 of the 58 of those that had both."}, "notes": ["The anisotropy is for 0 K, and includes the dipolar energy. We haven't tested the orbital moments against measurements.", "An element's sites are numbered as they come in the structure.", "The remaining notes are on the crystal's structure and ground state.", "r²SCAN puts the magnetic metals Cr, Fe and Co too low in energy beside many of their compounds, so one that has been made can seem unstable, most of all where that element is among its competing phases.", "r²SCAN can give a metal moments that are too large, or that the real one lacks, and can choose the wrong order."], "caution": "The crystal's structure or ground state is in some doubt; see the notes after the results.", "values": {"anisotropy_constant_MJ_per_m3": 0.07, "anisotropy_energy_meV_per_magnetic_atom": 0.047, "easy_axis": "[1 0 0.65]", "hard_axis": "b", "direction_is_clear_of_the_k_point_error": true, "spin_magnetisation_T": 0.14, "orbital_moments_μB": {"spins along [1 0 0.65]": {"Sc1": -0.004, "Sc2": 0.005, "Sc3": -0.006, "Co": 0.043}, "spins along [−0.39 0 1]": {"Sc1": -0.002, "Sc2": 0.0, "Sc3": -0.003, "Co": 0.047}}}, "structure": {"cell": {"a": 8.211, "b": 3.326, "c": 8.83, "beta": 116.51}, "sites": [["Sc", "2e", 0.0207, 0.25, 0.1755], ["Sc", "2e", 0.6405, 0.25, 0.788], ["Sc", "2e", 0.7848, 0.25, 0.459], ["Mg", "2e", 0.3217, 0.25, 0.8869], ["Co", "2e", 0.3842, 0.25, 0.4392]], "relaxed_in": "r²SCAN", "starting_structure": "a calculated one from the Alexandria database"}, "ground_state": {"method": "r²SCAN", "program": "dft", "energy_above_hull_meV_per_atom": 136, "magnetic_order": "ferromagnetic", "kind_of_order_is_decided_in_this_method": false}, "notes_on_the_results": {"notes": ["Spin–orbit coupling is added to the collinear state by second variation. In r²SCAN the spin moments within atomic spheres are Sc1 0.22, Sc3 −0.15, Co 1.18 μB.", "The easiest direction is [1 0 0.65]. Spins along [−0.39 0 1] cost 0.047 meV per magnetic atom more, and along b, the hardest, 0.112. The barrier between the first two is K = 0.070 MJ/m³, to within about 0.004 from the k-points and how they are summed.", "In meV per magnetic atom, the energy along [−0.39 0 1] less that along [1 0 0.65] is made of +0.0381 from spin–orbit coupling in second variation with smearing, −0.0049 from removing the smearing and +0.0141 from the dipolar fields between the atoms (without a sample's shape). Half the change in each element's spin–orbit energy is Sc +0.0026, Mg +0.0000, Co +0.0358. That splits what two elements cause together equally between them, and would add up to the first part if second order were exact.", "Orbital moments are means over a site's atoms, projected on orthogonalised (Löwdin) atomic orbitals, in second variation, and positive where parallel to the atom's spin.", "The anisotropy field 2|K|/M would be 1.30 T and the hardness 2.19, but no field, magnetic hardness or energy product is given as a value where μ₀M is under 0.2 T.", "The dipolar part is summed over the spin density of the run without spin–orbit coupling. It leaves out each atom's field on itself, taking an atom to be all the points that lie nearest to it. With touching spheres as the atoms, it would be +0.0143 meV per magnetic atom, in place of +0.0141.", "In its projected form, r²SCAN sees the spin density only along the direction that is being tested, so a tilt of the spins away from that direction has no exchange field.", "The finest k-mesh has 1,848 points. The directions' energies are summed on it by tetrahedra, which have no smearing but converge more slowly with the k-mesh. The density, the spin and orbital moments and the elements' shares have a Gaussian smearing of 0.1 eV. The PAW data and the cutoff, of 561 eV, are the defaults of the DFT code.", "The remaining notes are on the crystal's structure and ground state.", "The magnetic order is undecided, since the lowest states are too close to rank with confidence."]}, "run_times": {"this_property": ["r²SCAN single point (10 atoms, 231 k-points, spin-polarised): 48 s on 8 vCPUs (Intel Xeon).", "NumPy and SciPy, dipolar sum over the spin density: 6 s on 8 vCPUs (Intel Xeon).", "r²SCAN single point with force-theorem magnetic anisotropy, continued from the converged state (10 atoms, 231 k-points, 1,848-point k-mesh for the non-self-consistent bands, spin-polarised): 6.6 min on 8 vCPUs (Intel Xeon).", "Together these used 60 vCPU-minutes."]}}